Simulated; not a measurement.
{"formula": "C18H18CoN4O6", "space_group": "P-1", "property": "magnetic ordering temperature, exchange couplings and magnons", "method": {"name": "r²SCAN+rVV10 fit to collinear orders' energies, with a classical Monte Carlo", "program": "The DFT code and UppASD 6.0.2", "known_error": "On insulators in our tests, it came within a quarter of the measured ordering temperature for 8 of 17, and was mostly too high."}, "notes": ["These values belong to the calculated collinear order, which may well not be the real one, and another order would have others.", "The couplings are from the energies of collinear orders, with the relaxed crystal held. 14 runs were made, in cells of up to 94 atoms. The k-meshes have 12 to 18 points.", "The Curie–Weiss temperature is much rougher than an ordering temperature, and can have the wrong sign where couplings compete.", "With the same couplings, quantum spins S would have mean-field and Curie–Weiss temperatures (S + 1)/S times as large as these classical ones.", "The remaining notes are on the crystal's structure and ground state.", "Without a U, the gap in r²SCAN+rVV10 of a compound with moments on an open d shell can be several times too narrow.", "r²SCAN+rVV10 can choose the wrong magnetic order, or give one to a crystal that really has none."], "caution": "Some of these results are doubtful; see the notes after them.", "values": {"curie_temperature_K": null}, "structure": {"cell": {"a": 6.924, "b": 8.491, "c": 8.762, "alpha": 100.28, "beta": 114.08, "gamma": 102.63}, "sites": [["N", "2i", 0.1316, 0.9855, 0.2565], ["N", "2i", 0.2677, 0.0646, 0.5462], ["H", "2i", 0.073, 0.6468, 0.0837], ["H", "2i", 0.1727, 0.4465, 0.2542], ["H", "2i", 0.1775, 0.2336, 0.3963], ["H", "2i", 0.2839, 0.9818, 0.9103], ["H", "2i", 0.3189, 0.1364, 0.6712], ["H", "2i", 0.3195, 0.8428, 1.0048], ["H", "2i", 0.3297, 0.5375, 0.5772], ["H", "2i", 0.3889, 0.8287, 0.7381], ["H", "2i", 0.405, 0.5452, 0.1263], ["Co", "1a", 0, 0, 0], ["C", "2i", 0.1399, 0.6853, 0.2249], ["C", "2i", 0.1712, 0.8492, 0.3156], ["C", "2i", 0.1908, 0.1096, 0.3979], ["C", "2i", 0.1959, 0.5747, 0.3218], ["C", "2i", 0.2579, 0.8981, 0.4992], ["C", "2i", 0.2842, 0.6261, 0.5049], ["C", "2i", 0.3176, 0.7888, 0.597], ["C", "2i", 0.3515, 0.2809, 1.0027], ["C", "2i", 0.4417, 0.4658, 0.0373], ["O", "2i", 0.2035, 0.8824, 0.9305], ["O", "2i", 0.233, 0.2349, 0.0743], ["O", "2i", 0.3966, 0.1801, 0.9057]], "relaxed_in": "r²SCAN+rVV10", "starting_structure": "a measured one from the Crystallography Open Database"}, "ground_state": {"method": "r²SCAN+rVV10", "program": "dft", "energy_above_hull_meV_per_atom": 161, "magnetic_order": "ferromagnetic", "kind_of_order_is_decided_in_this_method": false}, "notes_on_the_results": {"notes": ["The fit is too poor for any of the figures below to be given as a value. Such a misfit comes from couplings of more than two spins, from orbitals that are filled differently in different orders, or from longer couplings than could be fitted.", "They are fitted to E = −Σ J e·e over pairs of unit vectors, so a positive J favours parallel spins. There are 4 couplings, out to 8.8 Å, which take in those of longer bonds. Of the couplings, 3 are too small to tell from none, and taken as none. The fit misses the energies by 0.10 meV per spin, where those energies span 0.22 meV per spin. The spins are Co 3.0 μB, by the orders' net moments.", "The chief couplings in meV, each with the first atom's number of such neighbours: Co–Co +0.03 (2 at 8.49 Å).", "All of one atom's couplings add up to: Co +0.05 meV.", "In the model this order is stable against every small turn, so no spiral, canting or other order lies lower.", "In a classical Monte Carlo (UppASD) it orders at 0.01 K, against 0.19 K in mean field. Its couplings of over a twentieth of the strongest join the spins only into chains. The Monte Carlo's figure then rests on what little holds the order together, and on the shape of the sample that was simulated, so it isn't given as a value. Whether and where the real crystal orders would also depend on quantum fluctuations and on the anisotropy, which is left out. The Curie–Weiss temperature is +0.19 K.", "Magnons, by UppASD's linear spin-wave theory without anisotropy: their band is 0.07 meV wide, and the long waves depend too much on distant couplings to be settled.", "The remaining notes are on the crystal's structure and ground state.", "The magnetic order is undecided, since the lowest states are too close to rank with confidence."]}, "run_times": {"this_property": ["r²SCAN+rVV10 single point, 14 runs (94 atoms, spin-polarised): from 26 s (12 k-points) to 47 s (16 k-points) on 16 vCPUs (AMD EPYC), summing to 8.1 min.", "UppASD, classical Heisenberg Monte Carlo temperature scan with the model's ground state and spin waves (1 spin and 1 coupling per cell, supercells of some thousands of spins): 27 s on 16 vCPUs (AMD EPYC).", "Together these used 2.3 vCPU-hours."]}}